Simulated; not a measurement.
{"formula": "DyNiSb", "space_group": "F-43m", "property": "dielectric response", "method": {"name": "r²SCAN perturbation theory, at 0 K", "program": "our DFT code", "known_error": "In our tests against measurements, in r²SCAN, electronic permittivities over 5, in transition metals' compounds, were typically 16% too high (12 crystals), and static ones under 20 in those compounds were 13% off (10, mostly measured at room temperature), but no tested crystal had 4f in the core without being an oxide."}, "notes": ["In our tests on crystals that have gaps under 1.5 eV and no Pb or Bi, the electronic permittivity was up to 40% off.", "The indices and the reflectance, at normal incidence, hold well below the gap and above the vibrations, and the polarisability is by Clausius and Mossotti's relation.", "The listed frequencies are harmonic, at Γ and transverse, with each degenerate set given once. Stability away from Γ wasn't calculated.", "The static permittivity is for a cell that keeps its shape, so it leaves out any part from a piezoelectric strain.", "The values leave out spin–orbit coupling.", "The remaining notes are on the crystal's structure and ground state.", "Dy is calculated as trivalent, with its 4f electrons held in the core, so their moment and levels are left out. Its PAW file is pslibrary's, regenerated with an added f projector that was set by agreement with VASP.", "The ground state's values with spin–orbit coupling are our DFT code's without it, plus the changes that VASP finds in r²SCAN, since our DFT code can't add it with our PAW files that hold 4f electrons in the core."], "caution": "Some of these results are doubtful; see the notes after them.", "values": {"static_permittivity": 19.8, "electronic_permittivity": 16.8, "ionic_permittivity": 2.97, "refractive_index": 4.1, "principal_refractive_indices": [4.099, 4.099, 4.099], "birefringence": 0.0, "reflectance_below_the_gap": 0.369, "electronic_polarisability_Å3_per_formula_unit": 12.6, "static_permittivity_tensor": [[19.8, 0, 0], [0, 19.8, 0], [0, 0, 19.8]], "electronic_permittivity_tensor": [[16.8, 0, 0], [0, 16.8, 0], [0, 0, 16.8]], "born_charges_e": [{"site": "Dy", "mean": 2.09}, {"site": "Ni", "mean": -2.27}, {"site": "Sb", "mean": 0.18}], "infrared_active_frequencies_cm-1": [162, 174], "permittivity_that_each_adds": [0.04, 2.92], "other_optical_frequencies_cm-1": [], "highest_polar_longitudinal_frequency_cm-1": 189}, "structure": {"cell": {"a": 6.309}, "sites": [["Dy", "4a", 0, 0, 0], ["Ni", "4c", 0.25, 0.25, 0.25], ["Sb", "4b", 0.5, 0.5, 0.5]], "relaxed_in": "r²SCAN", "starting_structure": "a measured one from the Crystallography Open Database"}, "ground_state": {"method": "r²SCAN", "program": "our DFT code", "energy_above_hull_meV_per_atom": 0, "magnetic_order_without_4f_moments": "none"}, "notes_on_the_results": {"notes": ["The k-mesh may be coarse for the vibrations. It wasn't refined further, since a small error in their forces would change the static permittivity by under 4%.", "The least direct gap is only 1.33 eV in r²SCAN, whose gaps are usually too narrow, so the electronic permittivity and the figures that grow with it may be too large. In our tests r²SCAN's ε∞ was 7% above measurement in GaAs, but 29% in Cu₂O, whose band edge has d states.", "Of the 2.97 that the ions add to the mean permittivity, 2.92 comes from the vibration at 174 cm⁻¹ (kinetic energy 80% Ni and 18% Dy). The polar vibrations' mean frequency, weighted by what each adds and taken over inverse squares, is 174 cm⁻¹.", "The lowest optical vibration's kinetic energy is 63% Sb and 35% Dy, and the highest one's 80% Ni and 18% Dy.", "The remaining notes are on the crystal's structure and ground state.", "Learned potentials relaxed some other structures of this formula and put them higher, and DFT didn't calculate them, so one may still be lower.", "Without spin–orbit coupling, a narrow gap in r²SCAN of a compound of Sb, Te, Hg or Tl can be too wide as well as too narrow."]}, "run_times": {"this_property": ["Our DFT code, r²SCAN DFPT Γ-point phonons, permittivity and Born charges with their ground state (3 atoms, 7×7×7 k-mesh, 10×10×10 non-uniform k-mesh for the field's response in a reduced basis): 2.2 min on 4 vCPUs (AMD EPYC)."]}}